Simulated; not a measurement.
{"formula": "Mn6VO12", "space_group": "R-3", "property": "relaxed structure and formation energy", "method": {"name": "r²SCAN+U (U = 1.7 eV on Mn and 1 eV on V)", "program": "dft", "known_error": "On oxides and halides with a U in our tests, it missed measured formation enthalpies by 0.03 eV per atom and volumes by 1% on average. Its competing phases and elements may have used any of our builds. Put on one zero, their energies agreed within 0.13 meV per atom in nine of ten, but about one magnetic run in fifty ended in another state."}, "notes": ["A learned potential took the relaxation's first steps, and DFT finished it. No distortion of lower symmetry was looked for, except any that an order of spins or orbitals brings, so the crystal may be unstable against one.", "The hull is built from a list of measured and predicted phases of these elements, in the same method. Most of those were relaxed by a learned potential and then loosely by DFT, which in a few left the potential's cell as it was.", "The energies of the metals with a U, and of O₂, F₂ and Cl₂, each have a shift that is fitted to measured formation enthalpies.", "The states at the Fermi level are averaged over about 0.1 eV.", "A label such as O1 counts that element's sites, in the structure's order.", "The formation energy is relative to Mn's fitted energy, V's fitted energy and O₂'s fitted energy.", "Our list of phases has no other structure of this formula, so none was compared.", "r²SCAN+U can choose the wrong magnetic order, or give one to a crystal that really has none."], "caution": "Some of these results are doubtful; see the notes after them.", "structure": {"cell": {"a": 8.865, "c": 8.287}, "sites": [["Mn", "18f", 0.0358, 0.2554, 0.6503], ["V", "3a", 0, 0, 0], ["O", "18f", 0.0094, 0.1806, 0.8762], ["O", "18f", 0.0118, 0.2139, 0.3897]], "relaxed_in": "r²SCAN+U (U = 1.7 eV on Mn and 1 eV on V)", "before_relaxation": {"source": "a calculated one from the Alexandria database", "space_group": "R-3", "cell": {"a": 9.045, "c": 8.387}, "sites": [["Mn", "18f", 0.0372, 0.2551, 0.6495], ["V", "3a", 0, 0, 0], ["O", "18f", 0.013, 0.1813, 0.876], ["O", "18f", 0.0129, 0.2165, 0.3924]]}}, "values": {"formation_energy_eV_per_atom": -1.959, "energy_above_hull_meV_per_atom": 92, "band_gap_eV": 0.0, "states_at_fermi_level_per_eV_per_atom": 0.3, "unenhanced_sommerfeld_coefficient_mJ_per_K2_per_mol_of_atoms": 0.7, "density_g_per_cm3": 5.06, "volume_Å3_per_atom": 9.89, "magnetic_order": "ferromagnetic", "kind_of_order_is_decided_in_this_method": false, "net_moment_μB_per_formula_unit": 23.0, "dimensions_of_bonding": 3, "is_polar": false, "nearest_neighbours_Å": {"V–O": 1.87, "Mn–O": 1.89}, "neighbours": {"Mn": "7 O (6 at 1.89 to 2.18 and 1 at 2.61 Å)", "V": "6 O at 1.87 Å [VO₆ octahedron]", "O1": "1 V at 1.87 Å and 3 Mn (1 at 1.96, 1 at 2.05 and 1 at 2.61 Å)", "O2": "4 Mn at 1.89 to 2.18 Å"}, "shortest_distances_of_other_pairs_Å": {"Mn–Mn": 3.13, "Mn–V": 3.26}, "lowest_mixture_of_other_formulas": [{"formula": "Mn5O8", "space_group": "C2/m", "share_of_atoms": 0.513, "formation_energy_eV_per_atom": -1.976, "structure_is_from": "the Materials Project"}, {"formula": "Mn2V2O7", "space_group": "C2/m", "share_of_atoms": 0.289, "formation_energy_eV_per_atom": -2.33}, {"formula": "MnO2", "space_group": "P4_2/mnm", "share_of_atoms": 0.197, "formation_energy_eV_per_atom": -1.836, "structure_is_from": "the Materials Project"}], "energy_above_that_mixture_meV_per_atom": 92, "lower_form_from_the_search_of_magnetic_orders": {"space_group": "P-1", "cell": {"a": 5.769, "b": 5.826, "c": 5.975, "alpha": 99.95, "beta": 100.72, "gamma": 100.28}, "sites": [["Mn", "2i", 0.1351, 0.302, 0.5922], ["Mn", "2i", 0.2903, 0.6203, 0.1119], ["Mn", "2i", 0.3926, 0.8511, 0.6604], ["V", "1a", 0, 0, 0], ["O", "2i", 0.0569, 0.9037, 0.6982], ["O", "2i", 0.1086, 0.3043, 0.9814], ["O", "2i", 0.1733, 0.6138, 0.3967], ["O", "2i", 0.3208, 0.9614, 0.1189], ["O", "2i", 0.3793, 0.5847, 0.8112], ["O", "2i", 0.3991, 0.1632, 0.5686]]}}, "notes_on_the_results": {"notes": ["Through its 7 O, Mn shares edges with 8 Mn and 1 V, and corners with 2 Mn and 1 V. Through its 6 O, V shares edges with 6 Mn, and corners with 6 Mn.", "The search of magnetic orders also led to another form, with space group P-1 and 9.98 Å³ per atom, which is 7 meV per atom lower, and which the energy above the hull doesn't count. That form is ferromagnetic, with moments of up to 3.37 μB within atomic spheres.", "Neighbours in that form: Mn1 and Mn2 have 7 O (4 at 1.86 to 2.04 and 3 at 2.32 to 2.50 Å). Mn3 has 6 O at 1.92 to 2.06 Å. V has 6 O (2 at 1.80, 2 at 1.90 and 2 at 1.92 Å) [VO₆ octahedron, angles 86 to 94°]. O1 has 1 V at 1.90 Å and 3 Mn (1 at 1.94, 1 at 2.06 and 1 at 2.50 Å). O2 has 1 V at 1.80 Å and 3 Mn (1 at 1.90, 1 at 2.36 and 1 at 2.40 Å). O3 and O6 have 4 Mn (3 at 1.86 to 1.98 and 1 at 2.32 to 2.35 Å). O4 has 1 V at 1.92 Å and 2 Mn at 1.93 and 1.96 Å. O5 has 4 Mn (3 at 1.92 to 2.04 and 1 at 2.44 Å). The shortest Mn–Mn distance is 3.03 Å and Mn–V 3.09 Å.", "The other values and the later notes are of the crystal, and not of that form.", "The V ions lie on a symmetry axis and, by a rough count from the net moment, may have their d level partly filled, and no run started from a Jahn–Teller distortion that alternates from ion to ion. So r²SCAN+U could have missed a gap that needs such a distortion, or an order of the orbitals or charges.", "Occupations of the d shells' natural orbitals, out of 1 for each spin, with U = 1.7 eV on Mn and 1 eV on V: Mn, majority 0.99 × 2, 0.98, 0.92, 0.53 and minority 0.23, 0.13, 0.09, 0.07, 0.06; V, majority 0.40 × 2, 0.36, 0.32 × 2 and minority 0.35 × 2, 0.22 × 2, 0.17.", "The electrons with a U may settle in several states, and this is the lowest that a search found in this cell.", "It has no gap, as the valence and conduction bands overlap, by at least 0.25 eV.", "The crystal comes out as a metal with its U, which suits insulators: a U favours moments, and an order of charges or orbitals that would open a gap can be missed."]}, "run_times": {"relaxation_and_ground_state": ["The learned potential PET-OMat, first guess at the structure, which DFT may not use (19 atoms): 10 s on 4 vCPUs (AMD EPYC).", "r²SCAN+U single point, 12 runs (19 atoms, 54 k-points, spin-polarised): from 11 s (light settings) to 32 s on 4 vCPUs (AMD EPYC), summing to 4.3 min.", "r²SCAN+U single point, 15 runs (spin-polarised): from 9 s (19 atoms, 160 k-points, light settings) to 80 s (19 atoms, 540 k-points) on 16 vCPUs (AMD EPYC), summing to 6.5 min.", "r²SCAN+U search for the lowest filling of the orbitals, 3 runs (19 atoms, spin-polarised, light settings): from 13 s (3×3×3 k-mesh) to 96 s (18 k-points) on 4 vCPUs (AMD EPYC), summing to 2.5 min.", "r²SCAN+U relaxation, 4 runs (19 atoms, spin-polarised): from 33 s (250 k-points, 8 steps) to 3.1 min (250 k-points, 12 steps) on 16 vCPUs (AMD EPYC), summing to 7.1 min.", "r²SCAN+U single point with band energies, 4 runs (19 atoms, 540 k-points, spin-polarised): from 23 s (bands at 25 k-points) to 59 s (bands at 37 k-points) on 16 vCPUs (AMD EPYC), summing to 2.5 min.", "Together these used 4.8 vCPU-hours."]}}